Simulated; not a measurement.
{"formula": "Fr2MnBr4", "space_group": "P2_1/m", "property": "relaxed structure and formation energy", "method": {"name": "r²SCAN+U+rVV10 (U = 1.7 eV on Mn)", "program": "dft", "known_error": "On oxides and halides with a U in our tests, it missed measured formation enthalpies by 0.03 eV per atom and volumes by 2% on average."}, "notes": ["DFT took every step of the relaxation. No distortion of lower symmetry was looked for, except any that an order of spins or orbitals brings, so the crystal may be unstable against one.", "The values with spin–orbit coupling rest on a further run, with no atom moved and the spins started along c. All the others leave it out.", "The hull is built from a list of measured and predicted phases of these elements, in the same method. Most of those were relaxed by a learned potential and then loosely by DFT, which in a few left the potential's cell as it was.", "The energies of the metals with a U, and of O₂, F₂ and Cl₂, each have a shift that is fitted to measured formation enthalpies.", "A label such as Fr1 counts that element's sites, in the structure's order.", "The formation energy is relative to bcc Fr (a calculated form, as the solid has never been made), Mn's fitted energy and solid Br₂.", "Nearly all the compounds of Fr from which the hull is built are copies of like elements' compounds, so a missing competing phase is likelier than usual.", "Francium has no stable isotope, so this crystal is radioactive.", "Its gap is called direct or indirect in the zone of the magnetic cell, which is twice as large as the crystal's primitive cell and folds its bands.", "In our tests on five chlorides and bromides, the gap in r²SCAN with a U was up to 1.5 eV too narrow.", "r²SCAN+U+rVV10 can choose the wrong magnetic order, or give one to a crystal that really has none."], "caution": "Some of these results are doubtful; see the notes after them.", "values": {"formation_energy_eV_per_atom": -1.699, "energy_above_hull_meV_per_atom": 29, "band_gap_eV": 4.05, "gap_is_direct": true, "least_direct_gap_eV": 4.05, "density_g_per_cm3": 4.94, "volume_Å3_per_atom": 39.42, "magnetic_order": "antiferromagnetic", "kind_of_order_is_decided_in_this_method": false, "net_moment_μB_per_formula_unit": 0.0, "formation_energy_with_spin_orbit_eV_per_atom": -1.696, "band_gap_with_spin_orbit_eV": 3.98, "dimensions_of_bonding": 3, "is_polar": false, "nearest_neighbours_Å": {"Mn–Br": 2.49, "Fr–Br": 3.61}, "neighbours": {"Fr1": "10 Br (8 at 3.69 to 3.90 and 2 at 4.54 Å) and 1 Mn at 4.36 Å [1 more Br at 5.21 Å]", "Fr2": "9 Br at 3.61 to 3.98 Å and 1 Mn at 3.98 Å", "Mn": "4 Br (3 at 2.49 and 1 at 2.55 Å) [MnBr₄ tetrahedron, angles 106 to 112°]", "Br1": "1 Mn at 2.55 Å and 5 Fr at 3.66 to 3.98 Å", "Br2": "1 Mn at 2.49 Å and 4 Fr (1 at 3.61, 1 at 3.69 and 2 at 3.87 Å)", "Br3": "1 Mn at 2.49 Å and 5 Fr (4 at 3.71 to 3.90 and 1 at 4.54 Å)"}, "lowest_mixture_of_other_formulas": [{"formula": "FrMnBr3", "space_group": "P6_3/mmc", "share_of_atoms": 0.714, "formation_energy_eV_per_atom": -1.622, "structure_is_by_analogy": true}, {"formula": "FrBr", "space_group": "Pm-3m", "share_of_atoms": 0.286, "formation_energy_eV_per_atom": -1.992, "structure_is_by_analogy": true}], "energy_above_that_mixture_meV_per_atom": 29}, "structure": {"cell": {"a": 7.316, "b": 7.673, "c": 10.52, "beta": 110.83}, "sites": [["Fr", "2e", 0.1531, 0.25, 0.3955], ["Fr", "2e", 0.3051, 0.25, 0.9725], ["Mn", "2e", 0.6688, 0.25, 0.7669], ["Br", "2e", 0.8368, 0.25, 0.0247], ["Br", "2e", 0.9082, 0.25, 0.648], ["Br", "4f", 0.4492, 0.509, 0.7058]], "relaxed_in": "r²SCAN+U+rVV10 (U = 1.7 eV on Mn)", "before_relaxation": {"source": "a guess, made by putting other elements into another crystal's structure, with its cell estimated from like compounds, by learned potentials and a fit to DFT's volumes", "space_group": "P2_1/m", "cell": {"a": 7.857, "b": 7.946, "c": 10.528, "beta": 109.21}, "sites": [["Fr", "2e", 0.1982, 0.25, 0.4174], ["Fr", "2e", 0.2998, 0.25, 0.9625], ["Mn", "2e", 0.701, 0.25, 0.7835], ["Br", "2e", 0.8571, 0.25, 0.0387], ["Br", "2e", 0.9129, 0.25, 0.6459], ["Br", "4f", 0.4912, 0.5016, 0.7235]]}}, "notes_on_the_results": {"notes": ["The lowest orders that were compared lie within 1 meV per magnetic atom of each other, so in this method the crystal would order only below about 10 K, if at all, unless other pairs of spins couple more strongly.", "Another structure of this formula, one built by analogy in space group I4/mmm, lies 13 meV per atom below the crystal. That structure has a formation energy of −1.711 eV per atom and 37.4 Å³ per atom, and is listed with 7 atoms in its primitive cell. On its own mesh of k-points, that structure's gap is 3.9 eV in r²SCAN+U+rVV10 (a full calculation may find another magnetic order, and a gap that differs by about 1 eV).", "The magnetic order is undecided, since the lowest states are too close to rank with confidence.", "The gap depends on the order: in r²SCAN+U+rVV10 and on the same k-points, another state, with a net moment of 5.0 μB per formula unit, has a gap that is 0.36 eV narrower.", "Occupations of the d shells' natural orbitals, out of 1 for each spin, with U = 1.7 eV on Mn: Mn, majority 1.00 × 3, 0.99 × 2 and minority 0.08 × 2, 0.07, 0.04 × 2."]}, "run_times": {"relaxation_and_ground_state": ["r²SCAN+U+rVV10 single point, 21 runs (spin-polarised): from 28 s (14 atoms, 24 k-points, light settings) to 2.2 min (28 atoms, 30 k-points, light settings) on 16 vCPUs (Intel Xeon), summing to 19 min.", "r²SCAN+U+rVV10 relaxation, 5 runs (spin-polarised): from 60 s (14 atoms, 24 k-points, 2 steps) to 5.4 min (14 atoms, 3×3×3 k-mesh, 12 steps) on 16 vCPUs (Intel Xeon), summing to 15 min.", "r²SCAN+U+rVV10 single point with band energies, 3 runs (28 atoms, spin-polarised): from 52 s (9 k-points, bands at 12 k-points) to 6.0 min (40 k-points, bands at 44 k-points) on 16 vCPUs, summing to 9.1 min.", "r²SCAN+U+rVV10+SOC single point with band energies (28 atoms, 9 k-points, bands at 12 k-points): 10 min on 32 vCPUs (Intel Xeon).", "Together these used 17 vCPU-hours."]}}